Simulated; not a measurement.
{"formula": "Fe4Co", "space_group": "R-3m", "property": "optical response and colour of a metal", "method": {"name": "r²SCAN", "program": "dft", "known_error": "In our tests on 21 metals, its reflectance near 633 nm missed the measured one by 4 percentage points in the median, but by 19 to 28 in copper, TiN and AuAl₂, and in an earlier test by 38 in VN."}, "notes": ["The spectrum is that of independent particles, without local fields or spin–orbit coupling. The free electrons' damping isn't calculated, but taken as 0.1 eV. The transitions between bands are smeared by 0.1 eV, and their lifetimes, which would smooth peaks and dips, are left out.", "A reflectance is a flat surface's at normal incidence, and the colour is that of its mirror reflection in daylight. They and ε are means over polarisations. The film is free-standing and has that mean ε, and the sunlight is AM1.5G. The sphere is far smaller than the wavelength, and a value for a range is a mean over photon energy. The dip is the lowest clear local minimum from 390 to 750 nm, and its place is only rough.", "These are the figures of the magnetic order that is given, and can change much with that order. The plasma energy and colour can be far off if the moments are false.", "The lowest plasmon is taken as the first energy at which ε₁ rises through zero with an ε₂ under 2, or under 5 if that zero is sharp. The strongest peak of energy loss can lie far higher.", "The remaining notes are on the crystal's structure and ground state.", "r²SCAN puts the magnetic metals Cr, Fe and Co too low in energy beside many of their compounds, so one that has been made can seem unstable, most of all where that element is among its competing phases.", "r²SCAN can give a metal moments that are too large, or that the real one lacks, and can choose the wrong order."], "caution": "The crystal's structure or ground state is in some doubt; see the notes after the results.", "structure": {"cell": {"a": 4.012, "c": 12.409}, "sites": [["Fe", "6c", 0, 0, 0.1968], ["Fe", "6c", 0, 0, 0.3986], ["Co", "3a", 0, 0, 0]], "relaxed_in": "r²SCAN", "starting_structure": "a calculated one from the Alexandria database"}, "values": {"unscreened_plasma_energy_of_free_electrons_eV": 6.1, "least_unscreened_plasma_energy_over_polarisations_eV": 5.89, "polarisation_of_plasmon_and_onset": "none, as they are those of the mean ε", "lowest_plasmon_eV": 7.0, "interband_onset_eV": null, "reflectance_percent": {"450 nm": 50, "550 nm": 54, "633 nm": 56, "650 nm": 57}, "permittivity_at_633_nm": {"ε1": -2.4, "ε2": 20}, "dip_in_reflectance": {"wavelength_nm": 440, "reflectance_percent": 50}, "interband_ε2": {"0.5 eV": 34, "0.75 eV": 28, "1 eV": 28, "1.25 eV": 25, "1.5 eV": 23, "2 eV": 19, "3 eV": 16, "5 eV": 5.8}, "plasmonic_quality_−ε1/ε2_at_633_nm": 0.12, "colour_CIELAB": {"L*": 79, "a*": 1, "b*": 4, "C*": 4}, "sunlight_absorbed_by_an_opaque_piece_percent": 38, "daylight_through_a_10_nm_film_percent": 24, "width_of_hyperbolic_range_eV": 0.0, "absorption_of_a_small_sphere_in_water_um2_per_um3": {"400 to 700 nm": 15, "700 to 1350 nm": 5.4}, "mean_interband_ε2_from_800_to_2500_nm": 27}, "ground_state": {"method": "r²SCAN", "program": "dft", "energy_above_hull_meV_per_atom": 7, "magnetic_order": "ferromagnetic"}, "notes_on_the_results": {"notes": ["The free electrons' plasma energy is 6.10 eV (6.2 across c and 5.9 along c). The mean ε₁ first rises through zero at 2.70 eV, but with an ε₂ of 16 that is too damped to count as a plasmon. The lowest zero that is sharp, or has little loss, is the plasmon at 7.00 eV. By axis, the lowest plasmons are: 7.01 eV (a zero at 2.70 eV is too damped) across c and 7.00 eV (a zero at 2.73 eV is too damped) along c.", "Up to 8 eV, the mean ε₂ of the transitions between bands has a local peak of 6.3 at 7.7 eV. It is already over 1 at 0.3 eV, the lowest energy that is looked at, so no onset is given. A clear window, in which it stays under 1 just above the plasmon, is looked for only where the plasmon lies under 5 eV.", "The absorption of a small sphere of it in water has no strong, clear peak between 0.5 and 5 eV, but rises to 82 μm² per μm³ by 5 eV. The sphere's plasmon needs ε₁ near −3.5 and a small ε₂.", "From 2.85 eV to 3.07 eV, ε₁ is negative for one polarisation and positive for another. But to count as hyperbolic it has to be larger in size than ε₂ in both, and no such range is 0.05 eV wide. Within that stretch it comes nearest at 2.96 eV, where ε is −0.48 + 16i across c and 1.7 + 17i along c.", "The remaining notes are on the crystal's structure and ground state.", "The crystal lies 7 meV per atom above another structure of this formula, one from Alexandria in space group I4/mmm."]}, "run_times": {"this_property": ["r²SCAN single point with independent-particle optics (5 atoms, 1,600 k-points, 93 bands, k·p interpolation between the k-points, spin-polarised): 3.6 min on 4 vCPUs (AMD EPYC)."]}}